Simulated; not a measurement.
{"formula": "YNiIn5", "space_group": "P4/mmm", "property": "electric field gradients and quadrupole couplings", "method": {"name": "r²SCAN", "program": "our DFT code", "known_error": "In our tests on 74 crystals, 83 quadrupole couplings of various elements lay typically 10% from the measured ones, and within 25% four times in five, though small ones can be far off."}, "notes": ["The gradients are for atoms at rest. Vzz is the tensor's principal value of largest size. A coupling is the size of eQVzz/h, for the isotope's tabulated quadrupole moment Q (Stone, IAEA, INDC(NDS)-0833, 2021). A site's number counts its element's sites in the structure's order.", "Spin–orbit coupling is left out, which can move the gradients at and beside In. In our tests it moved some heavy elements' by next to nothing, and Bi's in Bi₂Se₃ by over half.", "The gradient at Ni is less sure than the known error says. In our repeats of gradients over 0.3 × 10²¹ V/m² that passed our other checks, our DFT code's and VASP's sizes differed by over a quarter at 17 of 48 sites of Ni and 12 of 44 of Ir, against 4% of all others."], "caution": "Some of these results are doubtful; see the notes after them.", "values": {"sites": {"Y": {"Vzz_1e21_V_per_m2": 0.23, "asymmetry": 0.0}, "Ni": {"Vzz_1e21_V_per_m2": -0.5, "asymmetry": 0.0, "isotope": "61Ni", "quadrupole_coupling_size_MHz": 1.97, "highest_NQR_line_MHz": 0.986}, "In1": {"Vzz_1e21_V_per_m2": 10.3, "asymmetry": 0.0, "Vzz_axis": "along c", "isotope": "115In", "quadrupole_coupling_size_MHz": 193, "highest_NQR_line_MHz": 32.1}, "In2": {"Vzz_1e21_V_per_m2": 17.4, "asymmetry": 0.29, "Vzz_axis": "at right angles to c", "isotope": "115In", "quadrupole_coupling_size_MHz": 325, "highest_NQR_line_MHz": 53.8}}}, "structure": {"cell": {"a": 4.578, "c": 7.441}, "sites": [["Y", "1a", 0, 0, 0], ["Ni", "1b", 0, 0, 0.5], ["In", "1c", 0.5, 0.5, 0], ["In", "4i", 0, 0.5, 0.305]], "relaxed_in": "r²SCAN", "starting_structure": "a calculated one from the Alexandria database"}, "ground_state": {"method": "r²SCAN", "program": "our DFT code", "energy_above_hull_meV_per_atom": 2, "magnetic_order": "none"}, "notes_on_the_results": {"notes": ["By Löwdin's projections, In1's p orbital along the axis of Vzz holds 0.61 electrons, and the two across it 0.75 each on average; In2's p orbital along the axis of Vzz holds 0.54 electrons, and the two across it 0.77 each on average. These counts move charge from anions to cations, so they compare only between sites with like neighbours, and to about 0.03 electron. In our tests such counts followed large changes of a gradient, but not always those of about 10%.", "At Y and Ni, a coarser mesh of k-points may change the gradient by up to a quarter, or by 0.04 × 10²¹ V/m² where it is small."]}, "run_times": {"this_property": ["Our DFT code, r²SCAN single point with electric field gradients (7 atoms, 2,592 k-points): 14 s on 16 vCPUs (AMD EPYC).", "Our DFT code, r²SCAN single point with electric field gradients (7 atoms, 1,210 k-points): 23 s on 4 vCPUs (AMD EPYC).", "Our DFT code, r²SCAN single point (7 atoms, 576 k-points): 26 s on 4 vCPUs (AMD EPYC).", "Together these used 7.0 vCPU-minutes."]}}